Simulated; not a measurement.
{"formula": "NaHS3", "space_group": "P2_1", "property": "relaxed structure and formation energy", "method": {"name": "r²SCAN", "program": "dft", "known_error": "On compounds other than oxides and halides in our tests, it missed measured formation enthalpies by 0.06 eV per atom and volumes by 1.6% on average. Its competing phases and elements may have used any of our builds. Put on one zero, their energies agreed within 0.13 meV per atom in nine of ten, but about one magnetic run in fifty ended in another state."}, "notes": ["The hull is built from a list of measured and predicted phases of these elements, in the same method. Most of those were relaxed by a learned potential and then loosely by DFT, which in a few left the potential's cell as it was.", "The formation energy leaves out zero-point energy, which matters with so much hydrogen.", "A label such as S1 counts that element's sites, in the structure's order.", "The formation energy is relative to bcc Na, H₂ molecules and orthorhombic S₈.", "Our list of phases has no other structure of this formula, so none was compared.", "The gap in r²SCAN is typically 20 to 30% too narrow, by our tests."], "structure": {"cell": {"a": 4.736, "b": 9.595, "c": 4.62, "beta": 110.02}, "sites": [["Na", "2a", 0.2051, 0, 0.1305], ["H", "2a", 0.1452, 0.301, 0.4323], ["S", "2a", 0.0477, 0.7003, 0.5148], ["S", "2a", 0.398, 0.4384, 0.2655], ["S", "2a", 0.4305, 0.7615, 0.8706]], "relaxed_in": "r²SCAN", "before_relaxation": {"source": "a calculated one from the Alexandria database", "space_group": "P2_1", "cell": {"a": 4.866, "b": 8.941, "c": 5.117, "beta": 112.02}, "sites": [["Na", "2a", 0.2095, 0, 0.1938], ["H", "2a", 0.125, 0.3361, 0.395], ["S", "2a", 0.0656, 0.7291, 0.537], ["S", "2a", 0.3577, 0.4663, 0.2515], ["S", "2a", 0.4539, 0.7845, 0.8736]]}}, "values": {"formation_energy_eV_per_atom": -0.448, "energy_above_hull_meV_per_atom": 39, "cohesive_energy_eV_per_atom": 2.9, "band_gap_eV": 1.97, "gap_is_direct": false, "least_direct_gap_eV": 2.09, "density_g_per_cm3": 2.02, "volume_Å3_per_atom": 19.72, "magnetic_order": "none", "dimensions_of_bonding": 3, "is_polar": true, "nearest_neighbours_Å": {"H–S": 1.41, "S–S": 2.07, "Na–S": 2.84}, "neighbours": {"Na": "8 S at 2.84 to 3.59 Å [4 more S at 3.86 to 3.95 Å]", "H": "1 S at 1.41 Å, facing 1 S at 2.10 Å (S–H···S 169°)", "S1": "1 H at 1.41 Å, 1 S at 2.07 Å and 3 Na (1 at 3.03, 1 at 3.40 and 1 at 3.59 Å)", "S2": "1 S at 2.07 Å and 3 Na (1 at 2.84, 1 at 2.88 and 1 at 3.10 Å)", "S3": "2 S at 2.07 Å (109° apart) and 2 Na at 2.95 and 3.05 Å"}, "lowest_mixture_of_other_formulas": [{"formula": "NaSH", "space_group": "P2_1/m", "share_of_atoms": 0.6, "formation_energy_eV_per_atom": -0.812, "structure_is_from": "the Materials Project"}, {"formula": "S", "share_of_atoms": 0.4}], "energy_above_that_mixture_meV_per_atom": 39}, "notes_on_the_results": {"notes": ["DFT reaches this structure both by itself and after a learned potential has taken the relaxation's first steps. No distortion of lower symmetry was looked for, except any that an order of spins or orbitals brings, so the crystal may be unstable against one.", "Through its 8 S, Na shares edges with 2 Na, and corners with 10 Na.", "No moments survive from a start with parallel spins.", "The band gap is indirect, from a point near k = (0, 0, 0.27) to a point near k = (0.45, 0, 0.04). The least direct gap lies at the zone-boundary point k = (0, 0, 0.5). Here k is in the reciprocal axes of the conventional cell."]}, "run_times": {"relaxation_and_ground_state": ["The learned potential PET-MAD, first guess at the structure, which DFT may not use (10 atoms): 16 s on 4 vCPUs (AMD EPYC).", "r²SCAN single point, 3 runs (10 atoms): from 12 s (210 k-points) to 19 s (48 k-points, spin-polarised) on 4 vCPUs (Intel Xeon), summing to 50 s.", "r²SCAN relaxation, 3 runs (10 atoms): from 8 s (30 k-points, 2 steps) to 24 s (48 k-points, 7 steps) on 4 vCPUs (Intel Xeon), summing to 55 s.", "r²SCAN single point with band energies (10 atoms, 48 k-points, bands at 126 k-points): 6 s on 16 vCPUs (Intel Xeon).", "r²SCAN single point with band energies, 2 runs (10 atoms, 48 k-points): 9 s (bands at 10 k-points) and 10 s (bands at 21 k-points) on 4 vCPUs (Intel Xeon).", "Together these used 11 vCPU-minutes."]}}